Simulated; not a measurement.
{"formula": "Ba2ZnBi2", "space_group": "Ibam", "property": "point defect", "of": {"defect": "interstitial Bi"}, "method": {"name": "HSE06 supercell at one k-point, with the atoms held where r²SCAN+rVV10 left them after a search in PBEsol, and corrected for its size", "program": "VASP 6.6.1, with our DFT code for the band gap and the permittivities, and pydefect 0.10.1 for the correction"}, "notes": ["Charges from −1 to −3 were calculated, in a supercell of 50 atoms whose images lie 13.4 Å apart. There, at one mean-value k-point, away from Γ, VASP relaxed eight defect structures with PBEsol, and then, with r²SCAN+rVV10, the best at each charge that the defect held. A relaxation stops, often at its first step in the second functional, once it is predicted to gain under 4 meV more in the first or 8 meV in the second, and that gain is counted. One that runs out of steps may have up to 50 meV left. The size correction (after Kumagai and Oba) uses a static permittivity of 17 to 26 by axis.", "Only its likeliest places were calculated, so a lower one may have been missed. Only the nearest neighbours are listed, so longer bonds may be left out.", "The remaining notes are on the crystal's structure and ground state.", "Without spin–orbit coupling, the gap in r²SCAN+rVV10 of a compound of Pb, Bi or Po can be far wider than the real one, as it is in PbTe and Bi₂Te₃.", "With spin–orbit coupling a gap in r²SCAN+rVV10 is usually too narrow, so it needn't be nearer the real one than the gap without."], "caution": "Some of these results are doubtful; see the notes after them.", "values": {"host_band_gap_eV": 0.55, "stable_charges": null, "transition_levels": [{"charges": "0/-1", "above_valence_band_eV": null, "below_conduction_band_eV": null}]}, "structure": {"cell": {"a": 7.299, "b": 14.372, "c": 7.096}, "sites": [["Ba", "8j", 0.207, 0.3647, 0], ["Zn", "4a", 0, 0, 0.25], ["Bi", "8j", 0.2088, 0.1129, 0]], "relaxed_in": "r²SCAN+rVV10", "starting_structure": "a measured one from the Crystallography Open Database"}, "ground_state": {"method": "r²SCAN+rVV10", "program": "our DFT code", "energy_above_hull_meV_per_atom": 0, "magnetic_order": "none"}, "notes_on_the_results": {"notes": ["VASP then ran HSE06 on one of the defect's structures and on the perfect cell, with the atoms held. Those are the states that were stable in r²SCAN or might become so, and the hybrid hasn't tested any other charge. The valence-band top is the perfect cell's highest level, moved by r²SCAN's step from its k-point to the true top, and the gap of 0.6 eV is HSE06's by our DFT code. Spin–orbit coupling is left out, and may narrow that gap by up to about 1 eV.", "The study in r²SCAN has these doubts. A separate search, for the crystal's doping limits, found this defect lower, with a formation energy at the valence-band top of 1.68 eV at a charge of +2 and 1.57 eV at +1. So which charges are stable isn't settled, nor is any level or energy that this undercuts. The hybrid ran only on its structures, so a level beside a charge of +2, +1, 0 and −1 isn't settled here either.", "As the Fermi level rises through the gap, the defect's charge seems to go from 0 to −1. (0/−1) is shallow: no supercell had that charge, and a hydrogen-like model with a calculated band mass of 0.34 free-electron masses binds it by roughly 0.011 eV. No positive state was found to be stable in the gap.", "Counting from the valence-band top, the study from r²SCAN+rVV10's energies, in the same gap, has (0/−1) shallow, about 0.011 eV from the valence-band top by a hydrogen-like model. Not all of that study's levels are settled.", "At a charge of −1, it has 1 Zn at 2.66 Å, 2 Bi at 3.12 Å and 4 Ba at 3.24 to 3.49 Å.", "No run was made at a charge of 0, so a deeper state there isn't ruled out. No run was made at a positive charge, since the search stops where PBEsol shows no level of the defect's own for more holes, so such a state isn't ruled out.", "The remaining notes are on the crystal's structure and ground state.", "Spin–orbit coupling takes the ground state's density of states at the Fermi level from 0.00 to 0.07 per eV per atom."], "on_the_method": {"known_error": "This sort of defect wasn't checked systematically, but donors' levels deeper than 0.1 eV were 0.3 eV from measured ones on average, and anion vacancies' 0.5 eV."}}, "run_times": {"this_property": ["Our DFT code, r²SCAN single point, 2 runs (10 atoms): 9 s (32 k-points) and 12 s (120 k-points) on 4 vCPUs (AMD EPYC).", "Our DFT code, r²SCAN single point with band energies (10 atoms, 72 k-points, bands at 80 k-points): 10 s on 16 vCPUs (AMD EPYC).", "Our DFT code, r²SCAN single point with band energies (10 atoms, 72 k-points, bands at 22 k-points): 17 s on 4 vCPUs (AMD EPYC).", "Our DFT code, HSE06 single point with band energies (10 atoms, 48 k-points, bands at 2 k-points): 96 s on 16 vCPUs (Intel Xeon).", "Our DFT code, r²SCAN single point with band energies (10 atoms, 48 k-points, bands at 4 k-points): 13 s on 4 vCPUs (Intel Xeon Platinum 8488C).", "Our DFT code, r²SCAN DFPT Γ-point phonons, permittivity and Born charges with their ground state (10 atoms, 120 k-points, 7×7×7 k-mesh for the density and further k-points of its own for the field's response): 11 s on one H100 GPU.", "pydefect, finite-size charge corrections, 10 runs: 2 to 4 s each on 4 vCPUs, summing to 29 s.", "Its runs, timed or not, include those on the perfect crystal, and the semilocal search for the defect's structures."]}}